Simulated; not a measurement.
{"formula": "Te2Se", "space_group": "P6_3/mmc", "property": "electric field gradients and quadrupole couplings", "method": {"name": "r²SCAN+rVV10", "program": "dft", "known_error": "In our tests on 74 crystals, 83 quadrupole couplings of various elements lay typically 10% from the measured ones, and within 25% four times in five, though small ones can be far off."}, "notes": ["The gradients are for atoms at rest. Vzz is the tensor's principal value of largest size.", "Spin–orbit coupling is left out, which can move the gradients at and beside Te. In our tests it moved some heavy elements' by next to nothing, and Bi's in Bi₂Se₃ by over half."], "caution": "Some of these results are doubtful; see the notes after them.", "structure": {"cell": {"a": 4.103, "c": 11.698}, "sites": [["Te", "4f", "1/3", "2/3", 0.0802], ["Se", "2b", 0, 0, 0.25]], "relaxed_in": "r²SCAN+rVV10", "starting_structure": "a calculated one from the Alexandria database"}, "values": {"sites": {"Te": {"Vzz_1e21_V_per_m2": 10.7, "asymmetry": 0.0}, "Se": {"Vzz_1e21_V_per_m2": 11.7, "asymmetry": 0.0, "Vzz_axis": "along c"}}}, "ground_state": {"method": "r²SCAN+rVV10", "program": "dft", "energy_above_hull_meV_per_atom": 121, "magnetic_order": "none"}, "notes_on_the_results": {"notes": ["By Löwdin's projections, Se's p orbital along the axis of Vzz holds 1.41 electrons, and the two across it 1.52 each on average. These counts move charge from anions to cations, so they compare only between sites with like neighbours, and to about 0.03 electron. In our tests an imbalance of under 0.2 electron followed the gradient poorly.", "At Te, a coarser mesh of k-points may change the gradient by up to a quarter, or by 0.04 × 10²¹ V/m² where it is small.", "The remaining notes are on the crystal's structure and ground state.", "The crystal lies 121 meV per atom above another structure of this formula, one from our own calculations in space group C2, whose strongest bonds, judged by their lengths, form chains.", "The ground state's bands, in r²SCAN+rVV10, touch or overlap only slightly, and that functional can close a real gap.", "Spin–orbit coupling takes the ground state's density of states at the Fermi level from 0.09 to 0.12 per eV per atom."]}, "run_times": {"this_property": ["r²SCAN+rVV10 single point with electric field gradients (6 atoms, 2,800 k-points): 6 s on 16 vCPUs (AMD EPYC).", "r²SCAN+rVV10 single point with electric field gradients (6 atoms, 1,536 k-points): 28 s on 4 vCPUs (Intel Xeon).", "r²SCAN+rVV10 single point (6 atoms, 720 k-points): 22 s on 4 vCPUs (Intel Xeon).", "Together these used 4.9 vCPU-minutes."]}}